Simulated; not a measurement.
{"formula": "Sr2Zn4AlSi3", "space_group": "P-4m2", "property": "surface energy and work function", "of": {"face": "(1 1 2)", "termination": "ZnSi, with Sr2Zn2AlSi at 0.60 Å beneath it as cut"}, "method": {"name": "r²SCAN on a slab", "program": "dft", "known_error": "In our r²SCAN tests, work functions were 0.2 eV too low on average and up to 0.7 (37 faces of 16 crystals), and five elements' mean surface energies within 21% of measurement; compounds' are untested."}, "notes": ["The surface stress is rough: in our test on one face of a metal, it went from 0.8 to 1.9 N/m with the mesh and the thickness.", "The slab is bare and stoichiometric. A learned potential (PET-OMat) chose its cut and starting positions, from which r²SCAN relaxed it. A reconstruction may have been missed, and no other thickness was tried."], "values": {"surface_energy_J_per_m2": 0.81, "work_function_eV": 3.75, "tensile_surface_stress_averaged_over_directions_N_per_m": 0.9, "outer_atoms_move_out_from_slab_middle_A": {"Zn": -0.36, "Si": 0.15}}, "structure": {"cell": {"a": 4.236, "c": 10.713}, "sites": [["Sr", "2g", 0, 0.5, 0.2431], ["Zn", "1a", 0, 0, 0], ["Zn", "1b", 0.5, 0.5, 0], ["Zn", "2g", 0, 0.5, 0.6387], ["Al", "1c", 0.5, 0.5, 0.5], ["Si", "1d", 0, 0, 0.5], ["Si", "2g", 0, 0.5, 0.8683]], "relaxed_in": "r²SCAN", "starting_structure": "a calculated one from the Alexandria database", "slab": {"atoms": 40, "thickness_A": 10.5, "surface_cell": {"a": 5.99, "b": 12.27, "gamma": 90.0}}}, "ground_state": {"method": "r²SCAN", "program": "dft", "energy_above_hull_meV_per_atom": 17, "magnetic_order": "none"}, "notes_on_the_results": {"notes": ["The cut breaks 10.9 Sr–Zn (3.25 to 3.36 Å), 8.2 Sr–Si (3.22 to 3.47 Å), 8.2 Zn–Si (2.54 to 2.59 Å), 2.7 Sr–Al (3.47 Å) and 2.7 Zn–Al (2.59 Å) bonds per nm², besides 2.7 Al–Si (3.00 Å) and 2.7 Zn–Zn (3.00 Å) contacts, for the two new faces together."]}, "run_times": {"this_property": ["The learned potential PET-OMat, first guess at the structure, which DFT may not use (10 atoms): 31 s on 4 vCPUs (AMD EPYC).", "The learned potential PET-OMat, screening and relaxations of candidate slabs, 3 runs (at most 112 atoms): from 24 s (1 face) to 6.6 min (13 faces) on 16 vCPUs (AMD EPYC), summing to 7.6 min.", "r²SCAN relaxation in a fixed cell, 4 runs (cell with vacuum): from 12 s (10 atoms, 81 k-points, 4 steps) to 78 s (30 atoms, 36 k-points, 5 steps) on 16 vCPUs, summing to 3.0 min.", "r²SCAN single point, 7 runs: from 7 s (10 atoms, 1,183 k-points) to 87 s (40 atoms, 50 k-points, cell with vacuum) on 16 vCPUs, summing to 5.0 min.", "r²SCAN single point (10 atoms, 169 k-points, cell with vacuum): 46 s on 4 vCPUs (Intel Xeon).", "Together these used 4.2 vCPU-hours.", "These runs were for 4 cuts of its faces together."]}}